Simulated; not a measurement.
{"formula": "La2Pd2O7", "space_group": "Fd-3m", "property": "phonon spectrum", "method": {"name": "harmonic phonons by finite displacements in r²SCAN", "program": "The DFT code for the forces and phonopy 4.13 for the interpolation, with our own scripts for the force constants and sums", "known_error": "In our tests of r²SCAN on insulators without moments, the highest optical frequency at Γ, without any longitudinal shift, was typically 1.3% from the measured one (91 crystals) and the entropy at 298 K 1.2% (62), with nine in ten within about 6 and 4%, but one soft polar mode was 30% too low."}, "notes": ["The force constants are from frozen waves at 3 distinct wavevectors, on a superlattice that is at least 14 Å across.", "The LO–TO splitting is from Born charges and ε∞ found by perturbation theory with r²SCAN.", "The optical frequencies at Γ are without the shift of the longitudinal modes.", "The sums over the modes are given whether or not the crystal survives to each temperature, and leave out anharmonicity and thermal expansion.", "An instability between the calculated wavevectors could be missed, as could a weak one to a uniform strain.", "The Debye temperature is that of a Debye spectrum with the same mean frequency, and can lie far from the usual one, which rests on the sound waves.", "The dispersion's lines are in the reciprocal axes of the conventional cell, and run from Γ up to the wave that doubles the primitive cell. A point with * is interpolated, which is least sure for the lowest branches, and can make a real mode imaginary. At ζ = 0 the longitudinal modes have their shift for that direction."], "caution": "The crystal's structure or ground state is in some doubt; see the notes after the results.", "structure": {"origin_choice": 2, "cell": {"a": 10.509}, "sites": [["La", "16c", 0, 0, 0], ["Pd", "16d", 0.5, 0.5, 0.5], ["O", "8a", 0.125, 0.125, 0.125], ["O", "48f", 0.42, 0.125, 0.125]], "relaxed_in": "r²SCAN", "starting_structure": "a calculated one from the Alexandria database"}, "values": {"has_imaginary_modes": false, "highest_frequency_cm-1": 592, "optical_frequencies_at_gamma_cm-1": [52, 52, 52, 105, 105, 110, 110, 110, 146, 146, 146, 193, 193, 193, 225, 225, 225, 229, 229, 229, 233, 233, 238, 298, 299, 299, 299, 303, 303, 303, 308, 308, 308, 394, 394, 394, 395, 395, 420, 420, 420, 486, 490, 492, 492, 492, 515, 515, 522, 522, 522, 533, 533, 533, 538, 538, 538, 539, 539, 539, 575, 575, 575], "highest_longitudinal_frequency_at_gamma_cm-1": 587, "frequencies_at_zone_boundary_cm-1": {"L": [54, 62, 62, 78, 78, 105, 105, 129, 129, 136, 139, 139, 162, 172, 182, 185, 185, 190, 190, 206, 213, 213, 232, 232, 243, 258, 274, 285, 286, 295, 295, 313, 314, 314, 319, 319, 390, 390, 414, 414, 422, 430, 434, 434, 444, 449, 449, 487, 489, 489, 522, 522, 524, 534, 538, 541, 546, 546, 548, 548, 555, 555, 560, 578, 578, 592], "X": [65, 65, 86, 86, 91, 91, 122, 122, 133, 133, 140, 140, 174, 174, 183, 183, 185, 185, 201, 201, 212, 212, 222, 222, 245, 245, 271, 271, 286, 286, 305, 305, 318, 318, 324, 324, 397, 397, 415, 415, 429, 429, 444, 444, 446, 446, 448, 448, 472, 472, 522, 522, 538, 538, 545, 545, 547, 547, 548, 548, 549, 549, 580, 580, 586, 586]}, "dispersion_cm-1": {"(ζ, 0, 0)": {"ζ = 0": [0, 0, 0, 52, 52, 52, 105, 105, 110, 110, 122, 146, 146, 160, 193, 193, 193, 225, 225, 225, 229, 229, 229, 233, 233, 238, 298, 299, 299, 299, 303, 303, 308, 308, 308, 314, 394, 394, 395, 395, 414, 420, 420, 420, 486, 490, 492, 492, 492, 515, 515, 522, 522, 533, 533, 533, 538, 538, 538, 539, 539, 539, 575, 575, 575, 587], "ζ = 1/2*": [49, 49, 67, 67, 67, 96, 100, 118, 125, 125, 140, 140, 144, 171, 171, 173, 195, 212, 212, 219, 221, 225, 225, 232, 239, 243, 275, 296, 297, 300, 300, 301, 310, 310, 318, 318, 395, 395, 403, 407, 419, 422, 422, 423, 468, 473, 473, 479, 488, 493, 520, 520, 521, 536, 536, 540, 543, 543, 544, 544, 544, 555, 575, 579, 579, 584], "ζ = 1": [65, 65, 86, 86, 91, 91, 122, 122, 133, 133, 140, 140, 174, 174, 183, 183, 185, 185, 201, 201, 212, 212, 222, 222, 245, 245, 271, 271, 286, 286, 305, 305, 318, 318, 324, 324, 397, 397, 415, 415, 429, 429, 444, 444, 446, 446, 448, 448, 472, 472, 522, 522, 538, 538, 545, 545, 547, 547, 548, 548, 549, 549, 580, 580, 586, 586]}, "(ζ, ζ, 0)": {"ζ = 0": [0, 0, 0, 52, 52, 52, 105, 105, 110, 110, 122, 146, 146, 160, 193, 193, 193, 225, 225, 225, 229, 229, 229, 233, 233, 238, 298, 299, 299, 299, 303, 303, 308, 308, 308, 314, 394, 394, 395, 395, 414, 420, 420, 420, 486, 490, 492, 492, 492, 515, 515, 522, 522, 533, 533, 533, 538, 538, 538, 539, 539, 539, 575, 575, 575, 587], "ζ = 1/2*": [59, 61, 70, 72, 82, 98, 109, 119, 128, 136, 143, 146, 148, 168, 174, 181, 188, 192, 211, 213, 213, 223, 226, 232, 239, 255, 259, 285, 288, 291, 308, 308, 314, 315, 319, 321, 390, 403, 406, 412, 418, 421, 426, 439, 448, 457, 472, 476, 476, 488, 521, 523, 524, 538, 541, 542, 543, 548, 548, 549, 551, 551, 567, 575, 578, 591], "ζ = 1": [65, 65, 86, 86, 91, 91, 122, 122, 133, 133, 140, 140, 174, 174, 183, 183, 185, 185, 201, 201, 212, 212, 222, 222, 245, 245, 271, 271, 286, 286, 305, 305, 318, 318, 324, 324, 397, 397, 415, 415, 429, 429, 444, 444, 446, 446, 448, 448, 472, 472, 522, 522, 538, 538, 545, 545, 547, 547, 548, 548, 549, 549, 580, 580, 586, 586]}, "(ζ, ζ, ζ)": {"ζ = 0": [0, 0, 0, 52, 52, 52, 105, 105, 110, 110, 122, 146, 146, 160, 193, 193, 193, 225, 225, 225, 229, 229, 229, 233, 233, 238, 298, 299, 299, 299, 303, 303, 308, 308, 308, 314, 394, 394, 395, 395, 414, 420, 420, 420, 486, 490, 492, 492, 492, 515, 515, 522, 522, 533, 533, 533, 538, 538, 538, 539, 539, 539, 575, 575, 575, 587], "ζ = 1/4*": [41, 41, 53, 66, 66, 88, 107, 107, 116, 116, 145, 145, 147, 162, 180, 183, 183, 212, 212, 221, 221, 222, 233, 233, 238, 250, 280, 293, 296, 296, 301, 309, 309, 314, 314, 315, 391, 391, 405, 405, 411, 420, 420, 433, 462, 480, 480, 486, 497, 497, 511, 522, 522, 533, 538, 539, 539, 541, 545, 545, 548, 548, 569, 576, 576, 590], "ζ = 1/2": [54, 62, 62, 78, 78, 105, 105, 129, 129, 136, 139, 139, 162, 172, 182, 185, 185, 190, 190, 206, 213, 213, 232, 232, 243, 258, 274, 285, 286, 295, 295, 313, 314, 314, 319, 319, 390, 390, 414, 414, 422, 430, 434, 434, 444, 449, 449, 487, 489, 489, 522, 522, 524, 534, 538, 541, 546, 546, 548, 548, 555, 555, 560, 578, 578, 592]}}, "density_of_states": {"bin_width_cm-1": 40, "percent_of_modes": [0, 6, 5, 8, 8, 10, 4, 12, 2, 3, 9, 7, 3, 18, 6]}, "mean_frequency_cm-1": 334, "mean_frequency_by_element_cm-1": {"La": 137, "Pd": 240, "O": 416}, "debye_temperature_of_the_mean_frequency_K": 640, "widest_gap_cm-1": 66, "branch_groups": [{"branches": 36, "range_cm-1": [0, 324], "kinetic_energy_percent": {"O": 40, "La": 32, "Pd": 28}}, {"branches": 30, "range_cm-1": [390, 592], "kinetic_energy_percent": {"O": 93}}], "zero_point_energy_meV_per_atom": 62.0, "vibrational_free_energy_meV_per_atom": {"50 K": 62, "100 K": 60, "200 K": 51, "298 K": 34, "600 K": -56, "1000 K": -231}, "vibrational_entropy_J_per_K_mol_atoms": {"50 K": 1.4, "100 K": 5.1, "200 K": 13.2, "298 K": 20.3, "600 K": 35.6, "1000 K": 47.8}, "isochoric_heat_capacity_J_per_K_mol_atoms": {"50 K": 3.0, "100 K": 8.0, "200 K": 15.7, "298 K": 19.7, "600 K": 23.4, "1000 K": 24.4}, "isochoric_specific_heat_at_298_K_J_per_g_K": 0.359, "mean_on_site_force_constant_N_per_m": {"La": 212, "Pd": 457, "O": 179}, "rms_displacement_along_one_axis_at_298_K_Å": {"La": 0.078, "Pd": 0.053, "O": 0.077}, "rms_displacement_along_one_axis_at_0_K_Å": {"La": 0.034, "Pd": 0.029, "O": 0.055}}, "ground_state": {"method": "r²SCAN", "program": "dft", "energy_above_hull_meV_per_atom": 0, "magnetic_order": "none"}, "notes_on_the_results": {"notes": ["The zone's boundary is listed only where a wave doubles the cell. The softest mode there has 97% of its kinetic energy on La, and moves the atoms mostly across the wavevector. La moves furthest.", "The remaining notes are on the crystal's structure and ground state.", "In our tests on compounds of Rh, Ir, Pd, Pt or Au with oxygen or a halogen, so narrow a gap in r²SCAN was typically 45 to 65% narrower than HSE06's, which may itself be too wide."]}, "run_times": {"this_property": ["r²SCAN single point (22 atoms, 6×6×6 k-mesh): 21 s on 4 vCPUs (AMD EPYC).", "r²SCAN single point, 19 runs: from 36 s (22 atoms, 6×6×6 k-mesh) to 1.8 min (44 atoms, 108 k-points) on 16 vCPUs, summing to 23 min.", "r²SCAN DFPT permittivity and Born charges with their ground state (22 atoms, 5×5×5 k-mesh, further k-points of its own for the field's response): 22 s on 16 vCPUs (AMD EPYC).", "phonopy, phonon spectrum and thermal properties from given force constants (22 atoms): 4 s on 4 vCPUs (AMD EPYC).", "phonopy, phonon density of states from given force constants (22 atoms): 3 s on 4 vCPUs (AMD EPYC).", "phonopy, phonon dispersion from given force constants (22 atoms): 2 s on 4 vCPUs (Intel Xeon).", "Together these used 6.3 vCPU-hours."]}}